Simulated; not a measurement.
{"formula": "Li8N2Te", "space_group": "I4_1md", "property": "Bader charges", "method": {"name": "r²SCAN, with Bader's analysis of the density", "program": "our DFT code", "known_error": "In our tests on over 100 crystals, our DFT code's and VASP's mean charges of an element differed by 0.01 e in the median, and by about 0.3 e at most, in perchlorates, where our DFT code's match a calculation with all the electrons."}, "notes": ["A Bader charge is not an oxidation state: in a salt it's usually smaller, and in an alloy it also counts how the atoms share the space.", "Our own script averages the atoms' charges, and gives any maximum of the density on a bond between two like atoms of a non-metal or metalloid to those atoms.", "The values leave out spin–orbit coupling.", "The remaining notes are on the crystal's structure and ground state.", "The gap in r²SCAN is typically 20 to 30% too narrow, by our tests."], "values": {"mean_charges_e": {"Li": 0.85, "N": -2.5, "Te": -1.81}, "mean_basin_volumes_Å3": {"Li": 3.4, "N": 25.6, "Te": 52.3}}, "structure": {"cell": {"a": 7.167, "c": 10.191}, "sites": [["Li", "4a", 0, 0, 0], ["Li", "4a", 0, 0, 0.4178], ["Li", "8b", 0, 0.1542, 0.1845], ["Li", "16c", 0.1861, 0.2456, 0.5476], ["N", "8b", 0, 0.269, 0.3759], ["Te", "4a", 0, 0, 0.7296]], "relaxed_in": "r²SCAN", "starting_structure": "a calculated one from the Materials Project"}, "ground_state": {"method": "r²SCAN", "program": "our DFT code", "energy_above_hull_meV_per_atom": 0, "magnetic_order": "none"}, "run_times": {"this_property": ["Our DFT code, r²SCAN single point with Bader charges (22 atoms, 144 k-points): 28 s on 4 vCPUs (AMD EPYC)."]}}